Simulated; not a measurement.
{"formula": "LiNbCl6", "space_group": "R-3", "property": "point defect", "of": {"defect": "Mn on Li's site"}, "method": {"name": "r²SCAN+rVV10 supercell at one k-point, searched from several starting structures in PBEsol, corrected for its size, and set against HSE06's band edges", "program": "VASP 6.6.1, with our DFT code for the band edges and the permittivity, and pydefect 0.10.1 for the correction", "known_error": "Twenty-nine levels of Ti to Cu, nearly all in tetrahedral semiconductors, were 0.2 eV from measured ones on average, but both in gaps of over 3.5 eV were 0.8 too high; formation energies were 0.5 eV off for Schottky and Frenkel pairs, nearly all in halides, and a like calculation of neutral oxygen vacancies was 0.8 eV off."}, "notes": ["Charges from +6 to 0 were calculated, in a supercell of 48 atoms whose images lie 10.9 Å apart. There, at one mean-value k-point, away from Γ, VASP relaxed 37 defect structures with PBEsol, and then, with r²SCAN+rVV10, the best at each charge that the defect held. A relaxation stops, often at its first step in the second functional, once it is predicted to gain under 4 meV more in the first or 8 meV in the second, and that gain is counted. One that runs out of steps may have up to 50 meV left. The size correction (after Kumagai and Oba) uses a static permittivity of 13.7 to 18.7 by axis.", "Only the nearest neighbours are listed, so longer bonds may be left out.", "The remaining notes are on the crystal's structure and ground state.", "The gap of a halide in r²SCAN+rVV10 is typically 25 to 35% too narrow, by our tests."], "caution": "Some of these results are doubtful; see the notes after them.", "structure": {"cell": {"a": 6.137, "c": 16.871}, "sites": [["Li", "3a", 0, 0, 0], ["Nb", "3b", 0, 0, 0.5], ["Cl", "18f", 0, 0.3153, 0.5805]], "relaxed_in": "r²SCAN+rVV10", "starting_structure": "a calculated one from the Alexandria database"}, "values": {"stable_charges": null, "transition_levels": null, "formation_energy_with_fermi_level_at_valence_band_top_eV": null, "formation_energy_with_fermi_level_in_mid_gap_eV": null}, "ground_state": {"method": "r²SCAN+rVV10", "program": "our DFT code", "energy_above_hull_meV_per_atom": 21, "magnetic_order": "none"}, "notes_on_the_results": {"notes": ["The perfect crystal gains by a distortion that a defect or a carrier set off in another calculation, so it is probably unstable at 0 K, and these numbers are for the undistorted form.", "The band edges are HSE06's, by our DFT code, 3.1 eV apart. Aligned by the mean electrostatic potential, HSE06's valence-band top lies 0.51 eV below r²SCAN+rVV10's, and its conduction-band bottom 0.28 eV above r²SCAN+rVV10's, whose gap is 2.33 eV with the supercell's settings. Unless it is said below, a deep level stays put while those edges move, so its depth changes by that edge's shift.", "The defect's levels aren't settled, since at a charge of +6 the whole cell rearranged. Started from the same rearrangement, the perfect supercell gains nothing that matters in PBEsol, so the rearrangement is the defect's own, and reaches too far for this cell.", "The study goes on without counting those runs of the defect, so none of the numbers below is settled. As the Fermi level rises through the gap, the defect's charge goes from +4 to +3, then +1, then 0. (+4/+3) lies 0.21 eV above the valence-band top and 2.92 eV below the conduction-band bottom. (+3/+1) lies 1.29 eV above the valence-band top and 1.84 eV below the conduction-band bottom. It takes more than one electron at once, but there the charge +2 lies 0.02 eV higher, so near that a negative U isn't shown. (+1/0) isn't settled: at a charge of 0, a further electron may well be held like the one before it, but this method can't show by how much. It isn't known whether the defect can turn negative.", "At a charge of +4, with four unpaired electrons and 81% of the atoms' spin on one Mn, it has 6 Cl at 2.30 Å, where Li had 6 Cl at 2.56 Å. At a charge of +3, with three unpaired electrons and 91% of the atoms' spin on one Mn, it has 6 Cl at 2.31 Å, where Li had 6 Cl at 2.56 Å. At a charge of +1, with five unpaired electrons and 95% of the atoms' spin on one Mn, it has 6 Cl at 2.52 Å, where Li had 6 Cl at 2.56 Å.", "Formation energy, not settled: −1.00 eV with the Fermi level in mid-gap (−5.36 eV at the valence-band top and 0.47 eV or less at the conduction-band bottom), under the conditions of growth that favour the defect most, with chemical potentials, counted from the elements at 0 K, of −2.25 eV for Mn and −2.87 eV for Li, in equilibrium with solid LiCl from the Materials Project, solid NbCl₅ from the Materials Project, solid MnCl₂ from the Materials Project and solid NbCl₄ from the Materials Project. Where the energy is below zero, the defect would form until it had moved the Fermi level. These energies put the crystal 21 meV per atom above its competing phases of other formulas, which is within the functional's error, so it is taken as level with them, which narrows the chemical potentials' range or fixes them.", "At a charge of +3 the defect can capture an electron from the conduction-band bottom, which frees 1.82 eV. Its luminescence isn't settled, since its levels aren't, so these numbers are only for information. The atoms then move, by 3.4 amu^½ Å in mass-weighted distance, and give 0.76 eV to phonons, so the emission peaks at 1.06 eV. Of that relaxation, 0.05 eV is the correction for the cell's size, mostly for the ions' polarisation beyond it. The motion and its forces are only those within the cell. By the forces that set off that motion, the phonons' mean energy is 32 meV, and so the Huang–Rhys factor is 24. That makes the band 0.36 eV wide at half its height in the cold, and 0.49 eV at 300 K. The two states' parabolas cross 0.37 eV up, which is the classical barrier to capture without light. Any error in HSE06's gap passes into these energies. This capture is at the level (+3/+2), 1.31 eV above the valence-band top and 1.82 eV below the conduction-band bottom. That isn't among the levels above, since the state at a charge of +2 misses being stable by 0.02 eV where it comes nearest. In that state, with four unpaired electrons and 94% of the atoms' spin on one Mn, it has 6 Cl at 2.29 to 2.50 Å, where Li had 6 Cl at 2.56 Å.", "At a charge of +6 at least one starting structure didn't settle, or rearranged the whole cell, and is left out. Where Mn has a partly filled d or f shell, its levels are less sure, since r²SCAN misplaces such a shell. That near the valence-band top, and at so high a charge, (+4/+3) may not lie in the gap at all, given the error of the correction for the cell's size.", "These further numbers aren't settled. Another state at a charge of +6 isn't counted, since the whole cell rearranged. If it is counted, then by r²SCAN+rVV10's own states, at +6, +5, +4, +3, +2, +1 and 0, (+1/0) lies 2.80 eV inside the conduction band, and the uncounted state at a charge of +6 misses being stable by 0.08 eV. A level so far inside a band says little of the defect, since one of its two states is then far from the lowest at its charge."]}, "run_times": {"this_property": ["Our DFT code, r²SCAN single point, 2 runs (8 atoms): 3 s (4×4×4 k-mesh) and 5 s (6×6×6 k-mesh) on 4 vCPUs (Intel Xeon).", "Our DFT code, r²SCAN single point with band energies, 4 runs (8 atoms): from 4 s (4×4×4 k-mesh, bands at 26 k-points) to 5 s (4×4×4 k-mesh, bands at 30 k-points) on 4 vCPUs (Intel Xeon), summing to 18 s.", "Our DFT code, HSE06 single point with band energies (8 atoms, 4×4×4 k-mesh, bands at 3 k-points): 22 s on 16 vCPUs (AMD EPYC).", "Our DFT code, r²SCAN DFPT Γ-point phonons, permittivity and Born charges with their ground state (8 atoms, 98 k-points, further k-points of its own for the field's response): 18 s on 16 vCPUs (AMD EPYC).", "pydefect, finite-size charge corrections, 43 runs: 2 to 3 s each on 4 vCPUs, summing to 99 s.", "Its runs, timed or not, include those on the perfect crystal, and any on an element, but not those behind its hull of competing phases."]}}